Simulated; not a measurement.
{"fragment": "Ti(CH3)Cl3", "formula": "TiCH3Cl3", "covered_by": "C2H5*, 8 in the cell, or 5.7 a nm²", "face": "Al₃Ti(110)", "about": "Part of a network of reactions for the thermal atomic layer deposition of Al3Ti on itself. The slab was cut from the crystal at rev-vdW-DF2's lattice (a = 3.833, c = 8.610 Å), and is 8.1 Å thick, with its lowest 57% of atoms held and Al outermost. In rev-vdW-DF2 it had the lowest surface energy of 23 endings of 9 low-index faces that aren't polar, each in its smallest cell, at chemical potentials midway between those of the film's equilibria with its two neighbouring solids. In rev-vdW-DF2's tests of this slab with Cl, CO and an adatom, a finer k-mesh than the energies' moved an energy of adsorption by up to 0.03 eV (1.9%), a wider cell (where the site was the same) by 0.007 eV (0.5%), and more held layers by 0.07 eV (4.5%), where the percentages are of those energies' mean size.", "method": "Plane-wave PAW DFT in our DFT code. rev-vdW-DF2 made the structures and vibrations, from starts that learned potentials proposed, and r²SCAN+rVV10, optB88-vdW and RPBE are single points on those structures. optB88-vdW is close kin to rev-vdW-DF2, so their agreement shows little. RPBE has no dispersion, so it binds large fragments too weakly, to the slab and to each other. A star marks what is adsorbed. Energies are electronic, with no zero-point energy unless they say so. PET-MAD ran with D3 dispersion. The slab is Al66Ti18, with its lowest 48 atoms held, in a cell of 1.40 nm² by 30 Å, with a dipole correction. Its k-mesh is 2×2 shifted for structures and 3×3 shifted for energies, which are extrapolated from a Gaussian smearing of 0.2 eV. Each energy had a search for lower electronic states. rev-vdW-DF2's also tested for a magnet, and the other methods have spin only where it found one. In a bond or a structure the slab's atoms are marked (s) and the layer's (l), and z is from the slab's highest atom under the layer alone. Atoms count as bonded within 1.22 times the sum of their covalent radii plus 0.1 Å, and hollows of different stacking aren't told apart. Wavenumbers are with the slab held still, so by the reduced mass the stretch of a bond to one of its atoms is too low, by up to about half where that atom is much the lighter. The layer is held still too, so the stretch of a heavy atom's bond to one of its light atoms can be several times too low. The layer's copies are spectators, and whatever the equation names is added to them. Every structure has that same count, which stay whole on the slab but are arranged anew, and its energy is taken against the layer alone, as its own search arranged it, which needn't be the lowest way. What is added can squeeze the spectators into the rest of a small cell, which can cost more than on a wide face at this coverage. Only a metal atom that is added, bare or in a complex, may bond to spectators, and not if one of its ligands is their like. Any other bond to one counts as another species, and so as another step. Whether such a layer would form, or last at a process's temperature, isn't tested here.", "the_layer_alone_in_rev-vdW-DF2": {"copies_by_their_bonds": {"C to 1 Al": 8}}, "known_errors": ["Against 9 binding energies of H, O and small molecules on Ru, Rh and Ir, derived from measurements, the mean absolute error was 0.33 eV (29% of the mean size) in rev-vdW-DF2, 0.49 (43%) in r²SCAN+rVV10, 0.33 (29%) in optB88-vdW and 0.29 (25%) in RPBE. In rev-vdW-DF2, all of them were too strong. RPBE's error is mostly that of NH₃ and two alkanes, which it binds too weakly or not at all. In rev-vdW-DF2, 7 differences between them of over 0.2 eV (0.61 on average) were 25% off, and 100% had the right sign. So rev-vdW-DF2 missed our pass mark (0.2 eV and 25%, with differences under 50% off and 85% right in sign). Trends between faces are barely tested. No measured case had a halogen, a precursor or a large ligand, or was on Mo or a compound.", "In all 26 whole reactions that were checked against tabulated enthalpies (of metal halides, carbonyls and RuO₄), all four methods put the way from the gaseous precursor to the film too far uphill, by a mean 1.6 to 1.9 eV a molecule (47% to 57% of the mean size). Their spread doesn't show this error, and how it's shared among the steps is unknown.", "That check is of clean faces. Among spectators only two values were checked, water's binding among O on Ru and CO's barrier to burning among O on Rh (with 0.44 of a layer, against the measured 0.5), and the mean absolute error was 0.18 eV (20% of the mean size) in rev-vdW-DF2, 0.33 (37%) in r²SCAN+rVV10, 0.18 (21%) in optB88-vdW and 0.27 (30%) in RPBE. These are too few for a pass.", "A lower arrangement may exist. A fragment that is no step's reactant has seldom had such a start.", "Of 161 random states and tops on covered faces, a search twice as long from another seed found one lower by over 0.1 eV for 29 (18%), by 1.12 eV at most, and only a higher one for 25. It found one for 1 of the 2 that had none.", "In 14 random cases with no spin in the narrower cells, VASP's r²SCAN+rVV10 gave the saddles' heights over their two ends within 0.008 eV of this program's on average (1.0% of their mean size), and 0.04 eV at worst."], "search": "The learned potential PET-MAD relaxed 56 starts, and then 64 changes to the lowest. The starts brought the free molecule down onto the layer or into a hole in it, or took its poses from the clean face, so a lower form may lie behind a barrier. One more had DFT's state on the clean face, held while the spectators settled. Some were set aside, as one of the slab's atoms left its site (6 starts). Another learned potential relaxed the lowest again. DFT relaxed 6 of the proposed structures.", "reaction": "Ti(CH3)Cl3(g) → Ti(CH3)Cl3*", "its_energy_eV": {"covered": {"rev-vdW-DF2": -0.37, "r²SCAN+rVV10": -0.39, "optB88-vdW": -0.52, "RPBE": 0.22, "range": "0.74 eV, 197% of their mean size (0.15 eV without RPBE)", "signs": "differ, but only by RPBE's"}, "clean": {"rev-vdW-DF2": -2.25, "r²SCAN+rVV10": -2.34, "optB88-vdW": -2.25, "RPBE": -0.92}}, "rise_from_the_clean_face_eV": {"rev-vdW-DF2": 1.88, "r²SCAN+rVV10": 1.94, "optB88-vdW": 1.73, "RPBE": 1.14, "range": "0.80 eV, 48% of their mean size (0.21 eV without RPBE)", "signs": "agree"}, "in_rev-vdW-DF2": {"bonded": "it lies clear of the slab", "bonded_on_the_clean_face": "Ti to 4 Al and 1 Ti; C to 1 Al; Cl to 1 Al (×3)", "bonds_to_the_slab_Å": "none, and the nearest contact is 4.72 Å", "own_bonds_Å": {"Ti1–C2": 2.04, "C2–H3": 1.1, "C2–H4": 1.1, "C2–H5": 1.1, "Ti1–Cl6": 2.19, "Ti1–Cl7": 2.19, "Ti1–Cl8": 2.19}, "bader_charge_e": "not given, as its basins were doubtful", "work_function_eV": {"the_layer_alone": 4.45, "with_it": 4.69}, "wavenumbers_cm-1": "16 16 33 35 40 46 110 111 125 152 159 180 367 442 447 527 532 536 1092 1349 1352 2915 3014 3014", "to_the_nearest_spectators_Å": ["H4–C(l) 2.78", "H5–H(l) 2.82", "Cl7–H(l) 3.06"], "structure_Å": "Ti1 0.00 0.00 6.33; C2 1.64 -0.88 5.48; H3 2.55 -0.49 5.99; H4 1.67 -0.62 4.41; H5 1.57 -1.97 5.61; Cl6 0.21 2.15 5.94; Cl7 -1.74 -0.88 5.32; Cl8 0.10 -0.51 8.45; C(l) 1.35 0.61 1.93; H(l) 3.49 -3.26 4.01; H(l) -2.16 1.71 3.74"}, "notes": ["Ti(CH3)Cl3* is bound differently on the clean face (Ti to 4 Al and 1 Ti; C to 1 Al; Cl to 1 Al (×3)), so the two faces' values are of unlike states."], "notes_on_the_results": {"doubts": ["In rev-vdW-DF2 1 of 6 starts of Ti(CH3)Cl3* didn't stay as they were. The lowest of those moved an atom of the surface by 1.9 Å, 0.54 eV above the given state."]}, "run_times": ["a search for a fragment's layers with the learned potential PET-MAD (182 atoms): 11,547 s on 16 vCPUs (AMD EPYC).", "anneals by molecular dynamics, and relaxations with a learned potential, and not DFT (140 atoms): 46 s on one shared H100.", "relaxations with a learned potential, and not DFT, 2 runs (140 to 148 atoms): 2 s each on one shared H100.", "rev-vdW-DF2 relaxation of a slab in our DFT code, 10 runs (140 to 148 atoms): 235 to 900 s each on 16 vCPUs (AMD EPYC, Intel Xeon).", "rev-vdW-DF2 single point on a slab in our DFT code, with a search for lower electronic states, 4 runs (140 to 148 atoms): 42 to 937 s each on 16 vCPUs (AMD EPYC, Intel Xeon).", "a search for a fragment's poses with the learned potential PET-MAD (92 atoms): 869 s on 16 vCPUs (Intel Xeon).", "a search for a fragment's poses among spectators with the learned potential PET-MAD (148 atoms): 1,067 s on 16 vCPUs (AMD EPYC).", "a search for spectators' places around a held fragment with the learned potential PET-MAD (148 atoms): 607 s on 16 vCPUs (Intel Xeon).", "r²SCAN+rVV10 single point on a slab in our DFT code, with a search for lower electronic states, 2 runs (140 to 148 atoms): 210 to 233 s each on 16 vCPUs (Intel Xeon).", "optB88-vdW single point on a slab in our DFT code, with a search for lower electronic states, 2 runs (140 to 148 atoms): 65 to 101 s each on 16 vCPUs (AMD EPYC, Intel Xeon).", "RPBE single point on a slab in our DFT code, with a search for lower electronic states, 2 runs (140 to 148 atoms): 79 to 83 s each on 16 vCPUs (Intel Xeon).", "rev-vdW-DF2 force constants of an adsorbate by finite differences in our DFT code, 2 runs (148 atoms): 468 to 469 s each on 16 vCPUs (AMD EPYC)."]}